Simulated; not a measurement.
{"material": "amorphous SiO₂/largely crystalline HfO₂ with an oxide layer of 75% B and 25% Ti", "family": "dipole layers between amorphous silica and largely crystalline hafnia", "design": {"dopant": "B", "codopant": "Ti", "share": 25}, "added_cations_1e14_per_cm2": {"B": 5.44, "Ti": 1.81}, "method": "Learned potentials made this structure. NEP89 quenched the two films, and PET-MAD relaxed them, and then, with every mass set to 25 u, melted the middle of the stack at 5000 K, held it at 3200 K for 4.5 ps, cooled it to 1400 K in 9 ps and then to 100 K, and relaxed it. r²SCAN at 500 eV (PAW, Γ point, dipole correction) then relaxed it for up to 12 steps, towards 0.12 eV/Å. Atoms tagged 0 stayed where the potentials put them, and those tagged 2 moved as one body. The undoped stacks' and crystalline oxides' values were calculated beforehand in the DFT code, with the same PAW files. A threshold shift is the vacuum step of a blank, which is the same stack with a layer of HfO₂, less this stack's.", "check_against_measurements": "This method missed its check: for six elements, differences between mean shifts were 0.32 V off, where 0.25 was allowed and predicting no change gives 0.44. That supports a large change's direction, and not its size. The other quantities are unchecked. No measured shift was compared for B. Measured with Ti alone, in other stacks: about +0.25 V for 1 nm of its oxide (Maeng et al., Applied Physics Letters 96, 082905, 2010).", "limits": "There is no silicon channel, gate metal or fixed charge, and the layer was put at the interface by hand. The potentials have no explicit long-range electrostatics. PET-MAD's energies favour large dipoles more than r²SCAN's do, so it probably exaggerates differences between layers. The slab's free faces can set its gap. The melt's height is fixed by an assumed volume for each oxide, which the added thickness mostly repeats.", "note": "This is one small glass. Its step scatters from glass to glass by 0.6 to 1.2 V, depending on the layer, so only the mean of many is a prediction. A state's shares are as the DFT code divides it among the atoms, and another division would give other shares.", "zero_of_the_shifts": "The blank only adds HfO₂ to HfO₂, which should shift nothing, yet its vacuum step lies 0.26 ± 0.05 V from that of the stack with no layer, for an unknown cause. So the zero of these shifts is unsure by about that much, and those from the blank were mostly more negative than the measured ones. This layer's mean shift is negative from the blank and positive from the stack with no layer, so the calculation doesn't show which way it moves a threshold.", "threshold_shift_of_all_cells_V": {"mean": -0.088, "standard_error": 0.072, "cells": 128, "mean_from_the_stack_with_no_layer": 0.177}, "r2SCAN": {"vacuum_step_hafnia_less_silica_eV": -1.262, "slab_gap_eV": 2.773, "highest_filled_state_shares": {"O": 0.95, "Si": 0.0, "Hf": 0.05, "Ti": 0.0, "B": 0.0}, "lowest_empty_state_shares": {"O": 0.21, "Si": 0.0, "Hf": 0.03, "Ti": 0.75, "B": 0.01}, "threshold_shift_V": -0.415, "largest_force_left_eV_per_angstrom": 0.119, "dopants": {"B": {"effective_coordination_number": 2.93, "oxygen_bond_angstrom": 1.366, "share_of_its_oxygens_on_Si": 0.19, "share_of_its_oxygens_on_Hf": 0.56}, "Ti": {"effective_coordination_number": 4.2, "oxygen_bond_angstrom": 1.85, "share_of_its_oxygens_on_Si": 0.44, "share_of_its_oxygens_on_Hf": 0.33}}, "Si_O_Si_bridges": 41, "oxygens_on_one_Si": 14, "O_O_bonds": 0}, "structure_from_the_learned_potentials": {"cell_angstrom": [10.5, 10.5, 29.0], "elements": "O O O O Si O O Si Si Si O O Si O O O O Si Si O O O O O Si Si O Si O O O O O Si Si Si O Si Si Si Si O O O O O O Si O O O O O O O O O O Si Si Si O O Si O O Si O O O Si O O O Hf O O Hf O O O Hf O O Hf O Hf Hf O O O O Hf Hf Hf O O O Hf Hf O O O O O O O Hf Hf Hf Hf O O Hf Hf O O O O Hf O O Hf Hf O Hf O Hf O O O Hf O O O O O O Hf O O O O O Ti O O B B O O O B O O B O O B O B O O Ti O", "tags": "010010111110011101101110100110101000000001110010011010100001000001101110212112121222212221121112211222222211111112221111121121121212121222221211111111111111111111111", "positions_angstrom": [[6.782, 2.084, 7.654], [9.919, 8.443, 10.784], [2.41, 1.189, 8.451], [6.141, 0.869, 5.414], [1.838, 5.096, 12.24], [6.708, 7.78, 6.682], [5.467, 7.142, 12.476], [9.252, 2.268, 11.362], [10.226, 4.914, 9.935], [7.099, 7.022, 12.465], [2.483, 1.691, 17.232], [4.824, 8.987, 5.535], [7.979, 6.825, 7.1], [7.742, 2.664, 11.836], [4.702, 6.098, 10.092], [1.021, 5.258, 10.874], [10.348, 5.186, 8.336], [2.662, 0.346, 9.847], [8.762, 7.489, 10.076], [9.706, 1.882, 8.056], [2.432, 3.605, 12.386], [7.728, 7.542, 13.84], [9.108, 5.955, 10.394], [5.014, 4.557, 7.851], [5.229, 0.675, 11.238], [10.426, 5.354, 6.72], [1.465, 5.712, 6.268], [1.598, 1.183, 18.48], [2.022, 9.395, 9.545], [2.702, 5.34, 8.546], [9.806, 3.436, 10.377], [10.083, 3.88, 6.164], [10.148, 2.036, 12.682], [9.359, 0.531, 8.89], [7.016, 2.098, 6.041], [4.957, 0.007, 6.142], [5.346, 5.989, 5.592], [6.513, 0.741, 8.511], [1.21, 9.049, 8.174], [5.143, 7.518, 6.202], [9.977, 2.309, 6.51], [7.482, 7.75, 11.05], [2.227, 1.538, 10.877], [1.07, 5.397, 13.72], [9.336, 6.486, 6.225], [7.905, 10.429, 8.529], [4.099, 10.362, 10.428], [2.366, 6.455, 7.419], [0.948, 1.643, 6.175], [5.891, 10.409, 12.481], [6.223, 1.117, 10.045], [7.331, 5.355, 7.29], [0.431, 7.495, 13.011], [8.602, 1.874, 5.701], [3.745, 3.568, 10.0], [1.222, 7.476, 7.964], [6.362, 3.542, 5.641], [3.753, 7.246, 7.065], [2.174, 0.802, 6.855], [4.556, 6.059, 11.724], [5.979, 4.816, 6.57], [10.334, 9.829, 8.449], [5.356, 10.391, 7.74], [4.13, 4.898, 9.167], [1.809, 9.721, 6.827], [3.016, 6.207, 12.203], [3.25, 2.728, 11.296], [3.577, 0.885, 6.034], [9.358, 0.913, 10.457], [5.061, 4.564, 12.068], [10.465, 8.899, 12.273], [8.545, 7.534, 8.42], [7.582, 5.533, 21.76], [7.497, 9.476, 15.916], [2.331, 6.652, 22.056], [2.304, 6.274, 19.87], [9.756, 5.991, 15.866], [9.333, 1.4, 22.058], [0.854, 10.194, 18.191], [7.58, 8.059, 21.568], [7.742, 6.899, 17.404], [4.081, 4.068, 23.156], [4.072, 2.812, 21.573], [5.831, 8.025, 23.519], [2.33, 1.403, 22.058], [4.771, 0.375, 14.56], [5.833, 6.651, 22.051], [4.08, 9.318, 23.154], [2.334, 5.218, 23.586], [0.346, 2.178, 18.523], [6.112, 9.297, 19.344], [0.578, 8.058, 21.57], [7.643, 0.257, 19.434], [0.228, 0.598, 13.888], [7.352, 7.62, 19.273], [5.834, 5.217, 23.58], [0.579, 2.809, 21.575], [5.054, 1.028, 17.62], [1.484, 8.696, 16.531], [5.832, 1.401, 22.056], [9.332, 2.773, 23.528], [2.328, 8.025, 23.526], [5.831, 10.465, 23.583], [2.332, 10.467, 23.584], [4.08, 0.286, 21.764], [7.58, 2.809, 21.572], [5.745, 6.561, 19.858], [8.509, 7.762, 15.628], [4.131, 5.55, 19.312], [6.316, 2.988, 18.433], [4.429, 10.496, 19.142], [7.94, 1.58, 17.982], [0.448, 2.556, 15.253], [0.581, 9.314, 23.155], [7.582, 9.313, 23.153], [9.332, 10.464, 23.584], [7.511, 5.431, 12.468], [1.054, 7.693, 18.456], [9.221, 7.034, 19.839], [9.696, 1.93, 16.939], [7.702, 4.371, 18.763], [7.582, 0.284, 21.766], [3.655, 0.484, 16.176], [9.126, 5.394, 17.868], [9.33, 8.022, 23.522], [10.352, 9.03, 19.618], [0.474, 5.371, 18.62], [7.583, 4.067, 23.153], [5.923, 1.341, 19.917], [9.33, 5.216, 23.582], [7.104, 0.699, 14.317], [0.582, 4.066, 23.159], [2.596, 0.911, 19.754], [5.83, 2.776, 23.524], [1.146, 9.998, 12.419], [0.582, 0.282, 21.765], [0.583, 5.531, 21.766], [2.33, 2.776, 23.53], [9.333, 6.65, 22.053], [4.073, 8.061, 21.57], [9.461, 0.343, 20.132], [4.08, 5.535, 21.765], [4.127, 4.475, 15.375], [9.152, 0.668, 15.428], [6.636, 3.892, 12.641], [10.142, 8.716, 16.074], [9.437, 9.64, 13.314], [7.883, 0.068, 15.226], [3.289, 4.974, 16.344], [9.364, 3.802, 16.665], [4.577, 2.011, 11.919], [1.776, 7.336, 15.054], [1.245, 6.395, 18.968], [3.71, 5.746, 17.39], [1.832, 10.319, 15.353], [5.407, 3.937, 15.465], [1.931, 4.699, 16.226], [8.599, 9.145, 18.623], [1.11, 6.872, 13.99], [3.442, 9.48, 17.51], [5.893, 0.306, 13.805], [4.695, 3.766, 19.217], [6.186, 3.713, 14.379], [0.388, 4.387, 15.425], [5.897, 3.556, 16.654]]}, "structure_after_r2SCAN": {"cell_angstrom": [10.5, 10.5, 29.0], "elements": "O O O O Si O O Si Si Si O O Si O O O O Si Si O O O O O Si Si O Si O O O O O Si Si Si O Si Si Si Si O O O O O O Si O O O O O O O O O O Si Si Si O O Si O O Si O O O Si O O O Hf O O Hf O O O Hf O O Hf O Hf Hf O O O O Hf Hf Hf O O O Hf Hf O O O O O O O Hf Hf Hf Hf O O Hf Hf O O O O Hf O O Hf Hf O Hf O Hf O O O Hf O O O O O O Hf O O O O O Ti O O B B O O O B O O B O O B O B O O Ti O", "tags": "010010111110011101101110100110101000000001110010011010100001000001101110212112121222212221121112211222222211111112221111121121121212121222221211111111111111111111111", "positions_angstrom": [[6.782, 2.084, 7.654], [9.867, 8.494, 10.74], [2.41, 1.189, 8.451], [6.141, 0.869, 5.414], [1.837, 5.095, 12.174], [6.708, 7.78, 6.682], [5.431, 7.166, 12.458], [9.217, 2.286, 11.317], [10.199, 4.92, 9.917], [7.059, 7.025, 12.391], [2.492, 1.791, 17.039], [4.824, 8.987, 5.535], [7.979, 6.825, 7.1], [7.694, 2.636, 11.764], [4.72, 6.093, 10.083], [1.026, 5.208, 10.812], [10.348, 5.186, 8.336], [2.662, 0.35, 9.847], [8.744, 7.507, 10.057], [9.706, 1.882, 8.056], [2.444, 3.618, 12.371], [7.745, 7.528, 13.734], [9.129, 5.993, 10.413], [5.014, 4.557, 7.851], [5.241, 0.686, 11.211], [10.426, 5.354, 6.72], [1.465, 5.712, 6.268], [1.648, 1.245, 18.294], [2.031, 9.396, 9.538], [2.702, 5.34, 8.546], [9.722, 3.456, 10.32], [10.083, 3.88, 6.164], [10.135, 2.109, 12.625], [9.359, 0.531, 8.89], [7.016, 2.098, 6.041], [4.957, 0.007, 6.142], [5.346, 5.989, 5.592], [6.513, 0.741, 8.511], [1.21, 9.049, 8.174], [5.143, 7.518, 6.202], [9.977, 2.309, 6.51], [7.426, 7.753, 10.978], [2.243, 1.553, 10.872], [1.048, 5.439, 13.609], [9.336, 6.486, 6.225], [7.905, 10.429, 8.529], [4.097, 10.368, 10.433], [2.366, 6.455, 7.419], [0.948, 1.643, 6.175], [5.978, 10.412, 12.402], [6.201, 1.16, 10.016], [7.331, 5.355, 7.29], [0.386, 7.534, 12.937], [8.602, 1.874, 5.701], [3.763, 3.559, 9.986], [1.222, 7.476, 7.964], [6.362, 3.542, 5.641], [3.753, 7.246, 7.065], [2.174, 0.802, 6.855], [4.528, 6.077, 11.708], [5.979, 4.816, 6.57], [10.334, 9.829, 8.449], [5.356, 10.391, 7.74], [4.13, 4.898, 9.167], [1.809, 9.721, 6.827], [2.976, 6.245, 12.125], [3.27, 2.738, 11.29], [3.577, 0.885, 6.034], [9.358, 0.913, 10.451], [4.971, 4.579, 12.103], [10.43, 8.943, 12.212], [8.545, 7.534, 8.42], [7.647, 5.478, 21.498], [7.57, 9.485, 15.801], [2.395, 6.597, 21.795], [2.395, 6.308, 19.638], [9.841, 6.039, 15.712], [9.397, 1.345, 21.796], [0.926, 10.249, 17.991], [7.645, 8.004, 21.306], [7.8, 6.911, 17.21], [4.145, 4.013, 22.895], [4.137, 2.757, 21.312], [5.895, 7.97, 23.258], [2.395, 1.348, 21.796], [4.808, 0.556, 14.375], [5.897, 6.596, 21.79], [4.144, 9.262, 22.893], [2.398, 5.163, 23.325], [0.387, 2.223, 18.388], [6.164, 9.315, 19.05], [0.642, 8.003, 21.309], [7.711, 0.263, 19.171], [0.249, 0.649, 13.796], [7.401, 7.639, 19.057], [5.898, 5.161, 23.318], [0.643, 2.754, 21.314], [5.078, 1.153, 17.383], [1.576, 8.746, 16.327], [5.896, 1.346, 21.795], [9.396, 2.718, 23.266], [2.393, 7.97, 23.264], [5.895, 10.41, 23.321], [2.396, 10.412, 23.322], [4.145, 0.231, 21.502], [7.645, 2.754, 21.31], [5.817, 6.547, 19.608], [8.593, 7.784, 15.482], [4.204, 5.546, 19.084], [6.443, 3.062, 18.286], [4.504, 10.549, 18.876], [7.982, 1.627, 17.763], [0.479, 2.583, 15.119], [0.645, 9.259, 22.893], [7.646, 9.258, 22.891], [9.396, 10.408, 23.323], [7.438, 5.427, 12.363], [1.153, 7.749, 18.26], [9.276, 6.96, 19.573], [9.764, 1.999, 16.787], [7.836, 4.405, 18.684], [7.646, 0.229, 21.504], [3.671, 0.616, 15.963], [9.207, 5.462, 17.753], [9.395, 7.967, 23.261], [10.452, 9.075, 19.401], [0.616, 5.404, 18.348], [7.647, 4.012, 22.891], [5.999, 1.338, 19.669], [9.394, 5.161, 23.32], [7.158, 0.74, 14.252], [0.646, 4.01, 22.898], [2.668, 0.929, 19.532], [5.894, 2.721, 23.263], [1.116, 10.038, 12.316], [0.646, 0.227, 21.503], [0.648, 5.476, 21.504], [2.394, 2.721, 23.268], [9.397, 6.595, 21.791], [4.137, 8.006, 21.308], [9.528, 0.395, 19.858], [4.144, 5.48, 21.503], [4.212, 4.382, 15.236], [9.214, 0.686, 15.332], [6.589, 3.874, 12.55], [10.227, 8.743, 15.942], [9.424, 9.678, 13.269], [7.952, 0.087, 15.128], [3.364, 4.957, 16.156], [9.438, 3.866, 16.534], [4.604, 2.026, 11.907], [1.859, 7.373, 14.879], [1.354, 6.436, 18.725], [3.776, 5.773, 17.17], [1.86, 10.394, 15.161], [5.532, 3.979, 15.368], [2.015, 4.694, 16.026], [8.697, 9.136, 18.444], [1.119, 6.907, 13.868], [3.516, 9.57, 17.254], [5.963, 0.378, 13.702], [4.774, 3.77, 19.035], [6.282, 3.618, 14.295], [0.43, 4.429, 15.298], [6.11, 3.859, 16.573]]}, "run_times": ["melt and quench of 2 cells with the learned potential PET-MAD, 64 runs (165 atoms): 2,406 to 5,073 s each on 4 vCPUs (AMD EPYC, Intel Xeon).", "r²SCAN relaxation, 128 runs (165 atoms): 118 to 1,093 s each on 16 vCPUs (AMD EPYC, Intel Xeon).", "HSE06 single point, 4 runs (165 atoms): 463 to 652 s each on 16 vCPUs (AMD EPYC, Intel Xeon)."]}